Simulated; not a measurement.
{"material": "amorphous SiO₂/largely crystalline HfO₂ with an oxide layer of 75% P and 25% Li", "family": "dipole layers between amorphous silica and largely crystalline hafnia", "design": {"dopant": "Li", "codopant": "P", "share": 75}, "added_cations_1e14_per_cm2": {"Li": 1.81, "P": 5.44}, "method": "Learned potentials made this structure. NEP89 quenched the two films, and PET-MAD relaxed them, and then, with every mass set to 25 u, melted the middle of the stack at 5000 K, held it at 3200 K for 4.5 ps, cooled it to 1400 K in 9 ps and then to 100 K, and relaxed it. r²SCAN at 500 eV (PAW, Γ point, dipole correction) then relaxed it for up to 12 steps, towards 0.12 eV/Å. Atoms tagged 0 stayed where the potentials put them, and those tagged 2 moved as one body. The undoped stacks' and crystalline oxides' values were calculated beforehand in the DFT code, with the same PAW files. A threshold shift is the vacuum step of a blank, which is the same stack with a layer of HfO₂, less this stack's. In trials with P alone, no chain of bonds joined the silica to the hafnia in 3 of 16 cells. The shift of such a cell is that of two separate faces with the oxide between them, and not of a bonded gate stack.", "check_against_measurements": "This method missed its check: for six elements, differences between mean shifts were 0.32 V off, where 0.25 was allowed and predicting no change gives 0.44. That supports a large change's direction, and not its size. The other quantities are unchecked. No measured shift was compared for Li. No measured shift was compared for P.", "limits": "There is no silicon channel, gate metal or fixed charge, and the layer was put at the interface by hand. The potentials have no explicit long-range electrostatics. PET-MAD's energies favour large dipoles more than r²SCAN's do, so it probably exaggerates differences between layers. The slab's free faces can set its gap. The melt's height is fixed by an assumed volume for each oxide, which the added thickness mostly repeats.", "note": "This is one small glass. Its step scatters from glass to glass by 0.6 to 1.2 V, depending on the layer, so only the mean of many is a prediction. A state's shares are as the DFT code divides it among the atoms, and another division would give other shares.", "zero_of_the_shifts": "The blank only adds HfO₂ to HfO₂, which should shift nothing, yet its vacuum step lies 0.26 ± 0.05 V from that of the stack with no layer, for an unknown cause. So the zero of these shifts is unsure by about that much, and those from the blank were mostly more negative than the measured ones.", "threshold_shift_of_all_cells_V": {"mean": -0.681, "standard_error": 0.123, "cells": 127, "mean_from_the_stack_with_no_layer": -0.417}, "r2SCAN": {"vacuum_step_hafnia_less_silica_eV": -0.593, "slab_gap_eV": 4.226, "highest_filled_state_shares": {"O": 0.96, "Si": 0.0, "Hf": 0.04, "P": 0.0, "Li": 0.0}, "lowest_empty_state_shares": {"O": 0.43, "Si": 0.0, "Hf": 0.55, "P": 0.01, "Li": 0.0}, "threshold_shift_V": -0.999, "largest_force_left_eV_per_angstrom": 0.117, "dopants": {"Li": {"effective_coordination_number": 2.77, "oxygen_bond_angstrom": 1.91, "share_of_its_oxygens_on_Si": 0.17, "share_of_its_oxygens_on_Hf": 0.17}, "P": {"effective_coordination_number": 3.89, "oxygen_bond_angstrom": 1.538, "share_of_its_oxygens_on_Si": 0.0, "share_of_its_oxygens_on_Hf": 0.78}}, "Si_O_Si_bridges": 48, "oxygens_on_one_Si": 0, "O_O_bonds": 0}, "structure_from_the_learned_potentials": {"cell_angstrom": [10.5, 10.5, 30.0], "elements": "O O O Si O O Si O O Si Si Si O O Si Si O Si O Si O Si Si Si O O Si O Si O O O Si Si O O Si O O Si O O Si O O O O O O O O O O Si O Si Si O O Si O O O O O O O O Si O O O O O O O Hf Hf Hf Hf Hf Hf O Hf O Hf O O O O Hf O Hf O O O Hf O O Hf O O O O O O Hf Hf O O O O Hf Hf O O O O O O O O O O Hf O O O O O Hf Hf Hf Hf O Hf O Hf O O O O O Hf P O O O O P O P O P O P O O O O O O O O Li P O Li", "tags": "100100001000001110111101111100100010100001000010111100110001100001110101211222212111111212221122221122111111212121212111212221212211222212121221111111111111111111111111", "positions_angstrom": [[1.121, 9.999, 12.856], [1.394, 6.51, 7.611], [8.62, 4.161, 5.353], [0.596, 6.329, 11.079], [8.257, 10.079, 8.893], [5.277, 7.773, 5.825], [3.845, 8.242, 6.393], [9.301, 0.424, 6.792], [4.952, 8.289, 10.4], [4.896, 7.31, 9.104], [1.675, 0.043, 8.979], [8.517, 4.153, 8.481], [9.757, 8.275, 7.525], [2.667, 0.768, 7.942], [8.405, 10.049, 10.479], [7.03, 2.291, 11.253], [5.67, 2.097, 12.133], [6.628, 7.547, 6.679], [4.402, 5.875, 9.754], [2.515, 10.428, 12.079], [4.023, 2.129, 10.075], [7.636, 7.902, 12.279], [4.367, 3.67, 6.396], [4.714, 8.148, 12.011], [9.938, 9.77, 10.948], [10.051, 5.229, 11.662], [8.461, 5.0, 11.405], [0.777, 7.6, 12.066], [2.022, 5.938, 6.228], [6.277, 7.185, 8.246], [7.576, 8.726, 10.892], [3.202, 4.806, 6.262], [3.911, 0.792, 6.931], [8.727, 9.536, 7.443], [6.522, 2.616, 9.73], [3.847, 7.892, 7.997], [10.447, 8.98, 12.286], [3.892, 2.138, 5.973], [4.679, 3.568, 7.985], [0.535, 7.675, 8.331], [0.061, 2.708, 6.522], [7.898, 3.534, 11.863], [7.195, 4.681, 6.024], [7.486, 8.92, 6.611], [1.434, 8.998, 8.575], [0.747, 5.16, 5.511], [4.886, 0.887, 15.952], [3.81, 9.864, 6.15], [0.032, 6.978, 9.706], [7.873, 0.907, 11.199], [6.119, 8.198, 12.876], [3.097, 1.434, 12.439], [7.202, 4.192, 7.562], [10.064, 4.243, 6.173], [7.696, 6.281, 12.064], [3.604, 5.52, 11.134], [5.148, 2.332, 8.914], [7.341, 6.294, 5.962], [0.371, 0.977, 8.778], [4.142, 2.423, 11.664], [2.221, 10.482, 10.492], [2.702, 7.331, 5.639], [9.688, 4.899, 7.624], [8.979, 2.593, 8.598], [5.714, 4.137, 5.546], [2.023, 5.611, 10.867], [3.933, 4.062, 11.821], [8.241, 4.992, 9.809], [9.943, 1.676, 7.646], [4.101, 6.626, 12.251], [5.21, 1.019, 7.927], [3.677, 9.322, 12.436], [9.96, 0.887, 24.647], [9.803, 4.748, 17.28], [9.755, 2.011, 20.834], [1.211, 3.28, 22.631], [2.963, 4.697, 23.112], [1.211, 2.035, 24.218], [8.217, 7.279, 24.222], [9.972, 5.523, 19.118], [6.463, 4.698, 23.111], [8.097, 3.272, 20.464], [2.529, 4.564, 16.907], [6.45, 1.714, 17.962], [1.293, 6.548, 19.624], [2.982, 0.382, 19.282], [6.463, 4.427, 21.107], [8.222, 8.529, 22.639], [8.781, 9.216, 15.535], [1.212, 5.808, 22.831], [9.964, 9.944, 23.125], [1.214, 8.529, 22.638], [1.152, 2.851, 20.558], [9.591, 7.392, 20.398], [9.967, 8.576, 24.601], [2.962, 8.578, 24.595], [8.212, 2.032, 24.217], [2.96, 3.33, 24.587], [4.79, 5.043, 19.067], [6.476, 6.075, 18.464], [9.961, 3.328, 24.592], [4.712, 0.559, 22.828], [10.333, 9.784, 20.946], [7.026, 7.251, 20.102], [8.629, 7.226, 18.247], [5.916, 7.795, 17.605], [5.291, 9.452, 16.949], [2.713, 5.291, 18.821], [4.714, 5.812, 22.824], [1.073, 4.048, 19.004], [6.46, 3.329, 24.582], [2.909, 4.524, 20.863], [2.96, 9.946, 23.121], [9.46, 3.334, 16.052], [2.967, 6.135, 24.64], [6.176, 2.242, 19.888], [8.214, 0.556, 22.832], [9.898, 4.489, 20.905], [6.657, 5.472, 16.531], [3.235, 2.051, 20.342], [2.962, 0.889, 24.643], [8.168, 9.432, 19.61], [1.21, 0.557, 22.834], [4.71, 3.285, 22.628], [6.462, 9.946, 23.12], [8.34, 1.94, 18.745], [6.464, 6.135, 24.639], [4.987, 0.06, 18.542], [8.218, 3.28, 22.63], [8.215, 5.808, 22.828], [9.648, 0.484, 19.478], [4.742, 3.53, 20.554], [4.711, 2.035, 24.212], [4.715, 7.282, 24.218], [9.963, 6.134, 24.644], [9.964, 4.695, 23.116], [7.181, 3.057, 16.547], [1.214, 7.28, 24.223], [2.734, 1.149, 17.308], [6.465, 8.577, 24.592], [2.754, 9.662, 20.906], [4.713, 8.534, 22.636], [6.46, 0.889, 24.641], [1.166, 8.375, 20.578], [2.255, 4.009, 15.514], [5.703, 4.101, 14.645], [8.231, 4.37, 14.859], [7.24, 0.046, 16.962], [3.196, 7.045, 17.958], [2.315, 8.162, 17.364], [2.612, 4.893, 14.388], [3.847, 1.846, 16.56], [1.097, 7.696, 16.654], [6.833, 4.283, 15.579], [3.345, 9.01, 16.563], [8.765, 10.425, 16.39], [4.644, 2.721, 17.561], [3.237, 2.703, 15.405], [7.997, 4.767, 19.114], [1.079, 1.143, 19.361], [9.021, 8.465, 12.983], [1.885, 9.074, 18.609], [9.102, 1.298, 15.779], [0.847, 3.388, 15.382], [4.341, 4.963, 13.762], [8.324, 7.923, 19.65], [9.731, 10.257, 17.579], [9.724, 7.895, 16.538]]}, "structure_after_r2SCAN": {"cell_angstrom": [10.5, 10.5, 30.0], "elements": "O O O Si O O Si O O Si Si Si O O Si Si O Si O Si O Si Si Si O O Si O Si O O O Si Si O O Si O O Si O O Si O O O O O O O O O O Si O Si Si O O Si O O O O O O O O Si O O O O O O O Hf Hf Hf Hf Hf Hf O Hf O Hf O O O O Hf O Hf O O O Hf O O Hf O O O O O O Hf Hf O O O O Hf Hf O O O O O O O O O O Hf O O O O O Hf Hf Hf Hf O Hf O Hf O O O O O Hf P O O O O P O P O P O P O O O O O O O O Li P O Li", "tags": "100100001000001110111101111100100010100001000010111100110001100001110101211222212111111212221122221122111111212121212111212221212211222212121221111111111111111111111111", "positions_angstrom": [[1.128, 10.02, 12.868], [1.394, 6.51, 7.611], [8.62, 4.161, 5.353], [0.587, 6.354, 11.082], [8.257, 10.079, 8.893], [5.277, 7.773, 5.825], [3.845, 8.242, 6.393], [9.301, 0.424, 6.792], [4.958, 8.312, 10.379], [4.896, 7.31, 9.104], [1.675, 0.043, 8.979], [8.517, 4.153, 8.481], [9.757, 8.275, 7.525], [2.667, 0.768, 7.942], [8.397, 10.042, 10.484], [7.021, 2.293, 11.256], [5.66, 2.156, 12.144], [6.628, 7.547, 6.679], [4.408, 5.881, 9.753], [2.512, 10.454, 12.081], [4.029, 2.155, 10.082], [7.648, 7.9, 12.29], [4.367, 3.67, 6.396], [4.723, 8.183, 11.991], [9.927, 9.8, 10.978], [10.055, 5.234, 11.654], [8.466, 5.002, 11.403], [0.751, 7.626, 12.063], [2.022, 5.938, 6.228], [6.277, 7.185, 8.246], [7.615, 8.688, 10.88], [3.202, 4.806, 6.262], [3.911, 0.792, 6.931], [8.727, 9.536, 7.443], [6.524, 2.614, 9.727], [3.847, 7.892, 7.997], [10.439, 9.009, 12.315], [3.892, 2.138, 5.973], [4.679, 3.568, 7.985], [0.535, 7.675, 8.331], [0.061, 2.708, 6.522], [7.919, 3.527, 11.854], [7.195, 4.681, 6.024], [7.486, 8.92, 6.611], [1.434, 8.998, 8.575], [0.747, 5.16, 5.511], [4.672, 1.562, 16.112], [3.81, 9.864, 6.15], [0.023, 6.984, 9.701], [7.82, 0.883, 11.203], [6.124, 8.221, 12.851], [3.091, 1.46, 12.436], [7.202, 4.192, 7.562], [10.064, 4.243, 6.173], [7.701, 6.284, 12.057], [3.593, 5.544, 11.127], [5.148, 2.332, 8.914], [7.341, 6.294, 5.962], [0.371, 0.977, 8.778], [4.129, 2.463, 11.672], [2.218, 10.488, 10.491], [2.702, 7.331, 5.639], [9.688, 4.899, 7.624], [8.979, 2.593, 8.598], [5.714, 4.137, 5.546], [2.019, 5.659, 10.848], [3.883, 4.095, 11.834], [8.239, 4.991, 9.806], [9.943, 1.676, 7.646], [4.091, 6.671, 12.224], [5.21, 1.019, 7.927], [3.694, 9.359, 12.421], [9.643, 1.484, 24.754], [9.554, 5.352, 17.394], [9.462, 2.619, 20.922], [0.894, 3.878, 22.738], [2.646, 5.295, 23.22], [0.894, 2.632, 24.326], [7.9, 7.877, 24.329], [9.685, 6.142, 19.241], [6.146, 5.296, 23.219], [7.796, 3.882, 20.565], [2.244, 5.202, 16.966], [6.192, 2.349, 18.032], [1.011, 7.174, 19.701], [2.713, 0.987, 19.391], [6.162, 5.035, 21.209], [7.905, 9.126, 22.747], [8.57, 9.925, 15.502], [0.896, 6.405, 22.939], [9.647, 10.541, 23.232], [0.897, 9.127, 22.746], [0.871, 3.463, 20.664], [9.307, 8.005, 20.499], [9.65, 9.173, 24.709], [2.645, 9.175, 24.702], [7.895, 2.63, 24.324], [2.643, 3.928, 24.694], [4.482, 5.686, 19.184], [6.175, 6.683, 18.583], [9.644, 3.926, 24.7], [4.394, 1.157, 22.935], [10.057, 10.404, 21.029], [6.763, 7.868, 20.186], [8.379, 7.851, 18.33], [5.634, 8.424, 17.748], [5.07, 10.085, 17.073], [2.419, 5.918, 18.894], [4.397, 6.409, 22.931], [0.789, 4.665, 19.117], [6.143, 3.926, 24.69], [2.598, 5.122, 20.965], [2.643, 10.543, 23.228], [9.239, 3.997, 16.123], [2.65, 6.732, 24.748], [5.893, 2.891, 19.954], [7.897, 1.153, 22.94], [9.595, 5.099, 21.006], [6.357, 6.099, 16.631], [2.952, 2.653, 20.449], [2.645, 1.487, 24.75], [7.903, 10.045, 19.678], [0.893, 1.155, 22.941], [4.392, 3.883, 22.736], [6.145, 10.544, 23.228], [8.064, 2.546, 18.831], [6.147, 6.733, 24.747], [4.737, 0.686, 18.66], [7.901, 3.878, 22.738], [7.898, 6.406, 22.936], [9.385, 1.1, 19.559], [4.444, 4.148, 20.661], [4.394, 2.633, 24.32], [4.398, 7.879, 24.326], [9.646, 6.731, 24.752], [9.647, 5.293, 23.224], [6.969, 3.707, 16.65], [0.897, 7.878, 24.33], [2.479, 1.811, 17.428], [6.148, 9.175, 24.7], [2.456, 10.282, 21.02], [4.396, 9.131, 22.744], [6.143, 1.486, 24.748], [0.873, 8.992, 20.693], [2.021, 4.64, 15.571], [5.512, 4.666, 14.73], [8.0, 5.071, 14.973], [7.005, 0.68, 17.002], [2.9, 7.653, 18.008], [2.063, 8.815, 17.44], [2.422, 5.49, 14.43], [3.599, 2.502, 16.691], [0.868, 8.412, 16.664], [6.606, 4.922, 15.687], [3.126, 9.67, 16.69], [8.534, 11.078, 16.434], [4.387, 3.404, 17.673], [2.991, 3.324, 15.504], [7.705, 5.38, 19.208], [0.808, 1.754, 19.458], [9.011, 8.492, 13.024], [1.629, 9.685, 18.712], [8.891, 1.968, 15.882], [0.604, 4.052, 15.411], [4.147, 5.385, 13.818], [8.057, 8.539, 19.725], [9.464, 10.843, 17.64], [9.507, 8.634, 16.626]]}, "run_times": ["melt and quench of 2 cells with the learned potential PET-MAD, 64 runs (168 atoms): 2,181 to 4,657 s each on 4 vCPUs (AMD EPYC, Intel Xeon).", "r²SCAN relaxation, 128 runs (168 atoms): 106 to 568 s each on 16 vCPUs (AMD EPYC, Intel Xeon).", "HSE06 single point, 4 runs (168 atoms): 390 to 736 s each on 16 vCPUs (AMD EPYC, Intel Xeon)."]}